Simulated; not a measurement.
{"formula": "SrRh2Ga2", "space_group": "I4/mmm", "property": "plasma frequency and Fermi velocity", "method": {"name": "r²SCAN", "program": "The DFT code and BoltzTraP2 26.3.1", "known_error": "In our tests on 28 metals, its plasma frequencies missed the measured ones by 13% in the median and were mostly too high, most of all in the magnets Fe and FeSn, at 1.7 and 2.6 times the measured."}, "notes": ["BoltzTraP2 interpolated the bands from 3562 irreducible k-points. The sums over the Fermi surface are at 300 K, without spin–orbit coupling. The plasma frequency is Drude's, unscreened. All electrons are taken to have one mean free path λ, which isn't calculated. Correlations that make electrons heavier are left out."], "structure": {"cell": {"a": 4.361, "c": 10.119}, "sites": [["Sr", "2a", 0, 0, 0], ["Rh", "4d", 0, 0.5, 0.25], ["Ga", "4e", 0, 0, 0.3616]], "relaxed_in": "r²SCAN", "starting_structure": "a calculated one from the Alexandria database"}, "values": {"plasma_frequency_eV": 2.53, "rms_fermi_velocity_1e5_m_per_s": 4.33, "resistivity_times_mean_free_path_1e-16_ohm_m2": 37.3, "lowest_plasma_frequency_eV": 2.5, "highest_plasma_frequency_eV": 2.58, "resistivity_times_mean_free_path_along_best_axis_1e-16_ohm_m2": 33.0, "resistivity_times_mean_free_path_along_worst_axis_1e-16_ohm_m2": 39.8}, "ground_state": {"method": "r²SCAN", "program": "dft", "energy_above_hull_meV_per_atom": 0, "magnetic_order": "none"}, "notes_on_the_results": {"notes": ["The plasma frequency is 2.50 eV in the ab plane and 2.58 along c, with a root mean square of 2.53. On their own k-mesh, these sums have 0.25 states per eV and atom at the Fermi level.", "The resistivity times λ is 39.8 × 10⁻¹⁶ Ω m² in the ab plane and 33.0 along c, with a harmonic mean of 37.3."]}, "run_times": {"this_property": ["r²SCAN single point with band energies, 6 runs (5 atoms, 512 k-points): from 12 s (bands at 89 k-points) to 21 s (bands at 320 k-points) on 4 vCPUs (AMD EPYC), summing to 1.9 min.", "r²SCAN single point with band energies, 4 runs (5 atoms, 512 k-points): from 7 s (bands at 525 k-points) to 13 s (bands at 1,781 k-points) on 16 vCPUs (AMD EPYC), summing to 44 s.", "BoltzTraP2, band interpolation and Boltzmann transport, 4 runs (5 atoms, 4 bands): from 5 s (180 irreducible k-points) to 12 s (1,224 irreducible k-points) on 4 vCPUs (AMD EPYC), summing to 28 s.", "BoltzTraP2, band interpolation and Boltzmann transport (5 atoms, 4 bands, 3,562 irreducible k-points): 56 s on 32 vCPUs (AMD EPYC).", "Together these used 51 vCPU-minutes."]}}